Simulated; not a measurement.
{"formula": "CsEuS2", "space_group": "R-3m", "property": "relaxed structure and formation energy", "method": {"name": "r²SCAN+rVV10", "program": "dft", "known_error": "On compounds with a large volume per atom in our tests, it missed measured formation enthalpies by 0.06 eV per atom and volumes by 1.7% on average. Its competing phases and elements may have used any of our builds. Put on one zero, their energies agreed within 0.13 meV per atom in nine of ten, but about one magnetic run in fifty ended in another state."}, "notes": ["A learned potential took the relaxation's first steps, and DFT finished it. No distortion of lower symmetry was looked for, except any that an order of spins or orbitals brings, so the crystal may be unstable against one.", "The hull is built from a list of measured and predicted phases of these elements, in the same method. Most of those were relaxed by a learned potential and then loosely by DFT, which in a few left the potential's cell as it was.", "The states at the Fermi level are averaged over about 0.1 eV.", "r²SCAN can make the volume of a compound of divalent Eu 5% too small. It also binds trivalent Eu too weakly, by about 0.6 eV for each Eu atom beyond its usual error, in our test against measurement."], "caution": "Some of these results are doubtful; see the notes after them.", "structure": {"cell": {"a": 4.202, "c": 23.8}, "sites": [["Cs", "3a", 0, 0, 0], ["Eu", "3b", 0, 0, 0.5], ["S", "6c", 0, 0, 0.2277]], "relaxed_in": "r²SCAN+rVV10", "before_relaxation": {"source": "a calculated one from the Materials Project", "space_group": "R-3m", "cell": {"a": 4.261, "c": 24.089}, "sites": [["Cs", "3a", 0, 0, 0], ["Eu", "3b", 0, 0, 0.5], ["S", "6c", 0, 0, 0.2279]]}}, "values": {"formation_energy_eV_per_atom": -1.857, "energy_above_hull_meV_per_atom": 30, "cohesive_energy_eV_per_atom": 4.19, "band_gap_eV": 0.0, "states_at_fermi_level_per_eV_per_atom": 0.66, "unenhanced_sommerfeld_coefficient_mJ_per_K2_per_mol_of_atoms": 1.55, "density_g_per_cm3": 4.78, "volume_Å3_per_atom": 30.33, "magnetic_order": "ferromagnetic", "kind_of_order_is_decided_in_this_method": false, "net_moment_μB_per_formula_unit": 6.0, "dimensions_of_bonding": 3, "is_polar": false, "nearest_neighbours_Å": {"Eu–S": 2.83, "Cs–S": 3.49}, "neighbours": {"Cs": "6 S at 3.49 Å", "Eu": "6 S at 2.83 Å [EuS₆ octahedron, angles 84 to 96°]", "S": "3 Eu at 2.83 Å and 3 Cs at 3.49 Å"}, "lowest_mixture_of_other_formulas": [{"formula": "CsEu3S4", "space_group": "P6_3/mmc", "share_of_atoms": 0.667, "formation_energy_eV_per_atom": -2.251, "structure_is_by_analogy": true}, {"formula": "Cs2S2", "space_group": "Pbam", "share_of_atoms": 0.333, "formation_energy_eV_per_atom": -1.16, "structure_is_by_analogy": true}], "energy_above_that_mixture_meV_per_atom": 30}, "notes_on_the_results": {"notes": ["Through its 6 S, Eu shares edges with 6 Eu. That count leaves out Cs.", "The formation energy is relative to bcc Cs, distorted bcc Eu (antiferromagnetic in r²SCAN+rVV10) and orthorhombic S₈.", "The Cs₂S₂ in the mixture lies 13 meV per atom below a measured form, which is in space group Immm (COD 1529661).", "Another structure of this formula, one from the Materials Project in space group P6_3/mmc, lies 3 meV per atom below the crystal, which counts as a tie, and has nearly the same volume.", "The relaxed crystal is itself among the listed phases, one from the Materials Project, and the Materials Project or the COD lists a sample in its space group.", "Its Eu has a moment of about 6 μB, which marks it as trivalent, or nearly so. The real trivalent ion has no moment in its ground state, since its orbital moment, which is left out here, cancels its spin. r²SCAN+rVV10 also puts its one empty majority-spin 4f level at or just above the Fermi level, which closes any real gap or makes it far too narrow.", "The magnetic order is undecided, since the lowest states are too close to rank with confidence.", "It has no gap, as the valence and conduction bands overlap, by at least 0.34 eV. r²SCAN puts europium's filled 4f states too high, which often closes a gap, and then makes its magnetic order unreliable. In that functional the crystal's electrons nearly fill whole bands, so the real one may well be a semiconductor.", "r²SCAN+rVV10 can choose the wrong magnetic order in a metal."]}, "run_times": {"relaxation_and_ground_state": ["r²SCAN+rVV10 single point, 9 runs (spin-polarised): from 6 s (4 atoms, 200 k-points, light settings) to 16 s (4 atoms, 1,024 k-points, light settings) on 4 vCPUs (AMD EPYC), summing to 88 s.", "r²SCAN+rVV10 single point, 8 runs (spin-polarised): from 8 s (16 atoms, 100 k-points, light settings) to 30 s (16 atoms, 256 k-points, light settings) on 16 vCPUs (AMD EPYC), summing to 1.8 min.", "r²SCAN+rVV10 relaxation, 2 runs (4 atoms, spin-polarised): 9 s (392 k-points, 5 steps) and 18 s (2,048 k-points, 4 steps) on 16 vCPUs (AMD EPYC).", "r²SCAN+rVV10 single point with band energies, 2 runs (4 atoms, 2,048 k-points, spin-polarised): 12 s (bands at 8 k-points) and 16 s (bands at 213 k-points) on 16 vCPUs (AMD EPYC).", "Together these used 50 vCPU-minutes."]}}